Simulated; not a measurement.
{"property": "XPS core-level shifts at a defect", "host": "zinc-blende ZnSe", "formula": "ZnSe", "space_group": "F-43m", "defect": "In on a site of Zn", "symbol": "In_Zn(+1)", "charge": 1, "series": ["Core-level shifts of the host's atoms around a guest on a site of Zn in zinc-blende ZnSe"], "method": "Every value is calculated by DFT, and not measured, in the plane-wave PAW program VASP 6.6.1. The cell has 216 sites, on a lattice from r²SCAN in our DFT code, with one mean-value k-point, a cutoff of 320 eV, a finer grid for the density than usual and the PAW files In_d, Se_GW and Zn. The start is the lowest state of this charge in an earlier search of many sites, shapes and spins, in r²SCAN and HSE06. Its relaxation is in the meta-GGA r²SCAN, as a closed shell. That state's bonds, charges and core levels are used to choose at most three atoms, within 5.5 Å of the defect. On that structure, r²SCAN, the screened hybrid HSE06 and the GGA PBEsol give each one's binding energy as the difference of two total energies (ΔSCF), without and with a whole core hole. Its electron leaves the cell, the valence electrons relax, and the atoms and the other core electrons are held. The hole has no spin, and there is no spin–orbit coupling. Such an energy holds a constant of the PAW file, so only its shift is given, from a reference in the same supercell. Our own code aligns each cell with the perfect one by its far atoms' core levels, and takes out the potential of a charged defect's images, as Kumagai and Oba's point charges (Phys. Rev. B 89, 195205) in the crystal's calculated static permittivity. Bader charges are from critic2, with the smooth valence density summed in the whole density's basins, so they can differ from all-electron ones. The warm-ups start from neutral atoms' density, which in a charged cell draws a harmless warning from VASP's mixer (BRMIX).", "definitions": "A positive shift is to a higher binding energy. It's that between two peaks of one sample, with one Fermi level, in the limit of few defects. A defect that moves the Fermi level also moves all the peaks together, which isn't counted. A charged defect's own potential is counted, with no screening by free carriers or by a nearby defect of the other sign. The initial-state part is from the Kohn–Sham core level in the ground state, and the screening part is the rest, which is negative where the electrons screen the hole better than at the reference. The final state is the one that an SCF with a closed shell reached, and there are no satellites, widths or intensities. Few atoms lie beside a dilute defect, so a shift doesn't show that its peak could be seen. A small v is a vacancy.", "lab_check": "This method missed its lab check, whose mark was a mean miss of 25%. On 36 shifts of a host's atom with one or two known bonds changed, r²SCAN's mean miss was 0.63 eV, or 56% of the measured shifts' mean size (59% in HSE06 and 52% in PBEsol). Of the 34 that were measured at 0.3 eV or more, it gave 33 the right sign and 1 almost no shift, but it gave the smaller shift of Si–H in silicon the wrong sign. All are lines of O, C, Si, Ge or As, so no metal's line was checked, and none was measured at a lone defect in a bulk crystal. They are of the same bond at a surface, at an interface or in a film, where its strain, screening and charge differ. Our shift was too large in 13 of the 14 where our defect was charged (mostly O–H), and too small in 15 of the 22 where it was neutral. On 6 shifts between two forms of a guest, mostly in heavily doped or implanted samples, r²SCAN's mean miss was 2.55 eV (89%), with every sign right. Most of that miss is from two shifts in SiO₂ between forms of opposite charge, which it made about 2.5 times too large.", "known_error": "In our tests in r²SCAN, a cell about twice as large moved 35 shifts at 16 charged defects by a mean 0.02 eV (1.5% of their mean size) and at most 0.08, and 12 shifts at 6 neutral ones by a mean 0.04 eV (6%) and at most 0.15, at a deep defect in silicon. A cutoff of 600 eV with harder PAW files for the light elements moved 20 shifts by a mean 0.01 eV (0.7%). Like atoms' core levels in the perfect cells differ by up to 0.04 eV, and mostly by under 0.01, so a shift of under 0.1 eV means little. Searching 61 defects again, with three times the random moves, found a lower state at 7 of their 183 stable charges (4%).", "notes": ["In's own line isn't given, as this defect is the reference for In's other forms in this crystal."], "lines": [{"line": "Se 3d", "atom": "Se2", "which": "the Se whose bonds the defect changes most, or one of several such, which is on or near a site of its own, 2.6 Å from the nearest part of the defect", "neighbours_in_r²SCAN": "3 Zn at 2.49 Å and 1 In at 2.59 Å", "Bader_charge_in_r²SCAN_e": -0.79, "against": "the line of Se in the perfect crystal", "shift_eV": {"r²SCAN": 0.61, "HSE06": 0.64, "PBEsol": 0.56}, "agreement_between_methods": "The three methods agree on the sign. They span 0.08 eV, or 13% of their mean size.", "parts_in_r²SCAN_eV": {"initial_state": 0.69, "screening": -0.08}, "alignment_and_images_included_in_r²SCAN_eV": 0.28, "reference_sites_in_r²SCAN": [{"neighbours": "4 Zn at 2.45 Å", "Bader_charge_e": -0.8}]}, {"line": "Zn 2p", "atom": "Zn16", "which": "of the Zn at and around the defect, the one with the largest initial-state shift, which is on or near a site of its own, 4.1 Å from the nearest part of the defect", "neighbours_in_r²SCAN": "4 Se at 2.44 to 2.49 Å", "Bader_charge_in_r²SCAN_e": 0.8, "against": "the line of Zn in the perfect crystal", "shift_eV": {"r²SCAN": 0.37, "HSE06": 0.38, "PBEsol": 0.35}, "agreement_between_methods": "The three methods agree on the sign. They span 0.03 eV, or 8% of their mean size.", "parts_in_r²SCAN_eV": {"initial_state": 0.39, "screening": -0.02}, "alignment_and_images_included_in_r²SCAN_eV": 0.28, "reference_sites_in_r²SCAN": [{"neighbours": "4 Se at 2.45 Å", "Bader_charge_e": 0.8}]}], "structure_in_r²SCAN": {"shape": "One In lies on a 4-fold site of Zn, with 4 Se at 2.59 Å.", "largest_force_eV_per_Å": 0.02, "triplet_above_the_closed_shell_at_this_structure_and_k_point_eV": 2.35, "nearest_and_most_shifted_atoms": {"columns": "atom, x, y and z (Å from the defect's middle), Bader charge (e), and initial-state shift (eV; Se 3d and Zn 2p) from its own site in the perfect crystal, or for one of the defect's own atoms from its reference", "rows": ["In1 0.000 0.000 0.000 +1.12 –", "Se2 1.496 1.496 1.493 -0.79 +0.69", "Se3 -1.492 1.496 -1.496 -0.79 +0.69", "Se4 1.496 -1.493 -1.496 -0.79 +0.69", "Se5 -1.495 -1.495 1.495 -0.79 +0.68", "Zn6 -2.882 2.884 0.034 +0.80 +0.39", "Zn7 -2.882 -0.035 -2.884 +0.80 +0.39", "Zn8 -0.034 -2.882 -2.884 +0.80 +0.39", "Zn9 -2.883 0.036 2.883 +0.80 +0.39", "Zn10 2.884 -2.883 0.035 +0.80 +0.39", "Zn11 -2.883 -2.883 -0.036 +0.80 +0.39", "Zn12 -0.034 2.884 2.883 +0.80 +0.39", "Zn13 2.884 -0.035 2.883 +0.80 +0.39", "Zn14 0.036 -2.883 2.884 +0.80 +0.39", "Zn15 2.884 2.884 -0.036 +0.80 +0.39", "Zn16 2.884 0.036 -2.884 +0.80 +0.39", "Zn17 0.037 2.885 -2.884 +0.80 +0.39"]}, "primitive_cell_Å": ["2.8333 -2.8333 0.0000", "-2.8333 0.0000 -2.8333", "2.8333 2.8333 0.0000"], "supercell_matrix": [[-3, 0, 3], [-3, 0, -3], [-3, -6, -3]], "nearest_image_Å": 17}, "run_times": ["r²SCAN relaxation in VASP, with core levels and a triplet's single point (216 atoms): 1,630 s on 16 vCPUs (Intel Xeon).", "r²SCAN relaxation of the perfect cell in VASP, with core levels (216 atoms): 1,270 s on 16 vCPUs (AMD EPYC).", "r²SCAN single point in VASP, and its Bader charges in critic2, 2 runs (216 atoms): 962 to 1,257 s each on 16 vCPUs (AMD EPYC, Intel Xeon).", "r²SCAN single points without a core hole and with each, in VASP, from a semilocal warm-up, 3 runs (216 atoms): 1,303 to 2,313 s each on 16 vCPUs (Intel Xeon).", "HSE06 single point without a core hole, in VASP, from a semilocal warm-up, 2 runs (216 atoms): 5,813 to 6,090 s each on 16 vCPUs (Intel Xeon).", "HSE06 single point with a core hole, in VASP, from a semilocal warm-up, 4 runs (216 atoms): 4,315 to 6,619 s each on 16 vCPUs (AMD EPYC, Intel Xeon).", "PBEsol single points without a core hole and with each, in VASP, from a semilocal warm-up, 3 runs (216 atoms): 960 to 1,668 s each on 16 vCPUs (AMD EPYC, Intel Xeon).", "PBEsol single point without a core hole, in VASP, from a semilocal warm-up (216 atoms): 450 s on 16 vCPUs (AMD EPYC)."]}